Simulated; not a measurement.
{"formula": "ZnCrSiO5", "space_group": "P-1", "property": "magnetic ground state among collinear orders", "method": {"name": "r²SCAN+U (U = 1 eV on Cr)", "program": "dft", "known_error": "On oxides and halides with a U in our tests, it told rightly whether a magnet has a net moment or is an antiferromagnet in 158 of 184, missed measured ordered moments by 0.3 μB on average, and gave an order to 10 of 11 that really have none. Its competing phases and elements may have used any of our builds. Put on one zero, their energies agreed within 0.13 meV per atom in nine of ten, but about one magnetic run in fifty ended in another state."}, "notes": ["The moments are spins alone, and a site's is that within a sphere whose radius is about 0.4 of its atom's shortest bond.", "A label such as Cr1 counts that element's sites, in the structure's order."], "caution": "Some of these results are doubtful; see the notes after them.", "values": {"magnetic_order": "ferromagnetic", "kind_of_order_is_decided_in_this_method": false, "net_moment_μB_per_formula_unit": 2.0, "magnetisation_T": 0.27, "site_moments_μB": {"Cr1": 1.75, "Cr2": 1.76, "O1": -0.12, "O4": -0.03}, "list_of_orders": [{"order": "parallel spins", "energy_meV_per_magnetic_atom": 0}, {"order": "spins opposed in none of the Cr1–Cr2 pairs at 3.47 Å, none of the Cr1–Cr1 pairs at 5.25 Å and all at 5.33 Å", "energy_meV_per_magnetic_atom": 0.7}, {"order": "spins opposed in none of the Cr1–Cr2 pairs at 3.47 Å, all of the Cr1–Cr1 pairs at 5.25 Å and all at 5.33 Å", "energy_meV_per_magnetic_atom": 2.2}, {"order": "spins opposed in all of the Cr1–Cr2 pairs at 3.47 Å, all of the Cr1–Cr1 pairs at 5.25 Å and none at 5.33 Å", "energy_meV_per_magnetic_atom": 32}]}, "structure": {"cell": {"a": 5.247, "b": 5.332, "c": 6.948, "alpha": 107.31, "beta": 107.8, "gamma": 98.52}, "sites": [["Zn", "2i", 0.2626, 0.6344, 0.2412], ["Cr", "1a", 0, 0, 0], ["Cr", "1b", 0, 0, 0.5], ["Si", "2i", 0.3206, 0.6314, 0.7471], ["O", "2i", 0.0868, 0.938, 0.256], ["O", "2i", 0.1305, 0.6715, 0.8958], ["O", "2i", 0.2278, 0.7483, 0.554], ["O", "2i", 0.32, 0.3082, 0.6546], ["O", "2i", 0.3495, 0.2483, 0.1063]], "relaxed_in": "r²SCAN+U (U = 1 eV on Cr)", "starting_structure": "a calculated one from the Alexandria database"}, "ground_state": {"method": "r²SCAN+U", "program": "dft", "energy_above_hull_meV_per_atom": 90}, "notes_on_the_results": {"notes": ["By their coarse meshes of k-points, the list's energies can be several meV off.", "The magnetic order is undecided, since the lowest states are too close to rank with confidence. One of them has opposed spins and no net moment, and the values are for another. The pairs that O bridges at over 140° are Cr–O–Cr at 3.47 Å (142°).", "This is the lowest state found from 20 collinear starts. The list's distances and energies, per Cr, are from rougher runs with fewer k-points, on the structure relaxed from parallel spins. With the full k-points, and relaxed only where that promised a gain, the best other state lies 0.7 meV per Cr higher. The gap depends on the order: in r²SCAN+U and on the same k-points, another state, with opposed spins and no net moment, has a gap that is 0.21 eV wider. In the rougher runs, an opposed order at +3.7 meV per Cr has a gap in r²SCAN+U that is 0.26 eV wider than parallel spins'. The list leaves out further states, from +3.7 up.", "The electrons with a U may settle in several states, and this is the lowest that a search found in this cell.", "In our tests on oxides of tetravalent or pentavalent Cr, so narrow a gap in r²SCAN with a U was typically a quarter of HSE06's. So it may be several times too narrow, though the only one that we could set against measurement was too wide."]}}